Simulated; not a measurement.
{"material": "amorphous Sc₀.₇Si₀.₃O₁.₆₅ on GaN", "family": "amorphous insulators on GaN and silicon carbide", "design": {"channel": "GaN", "host": "Sc", "guest": "Si", "share": 0.3, "nitrogen": 0}, "what": "one periodic stack of amorphous Sc₀.₇Si₀.₃O₁.₆₅ and GaN(0001), with two interfaces", "formula": "Ga120Sc30H18N120O80Si13", "method": "Quenched from the melt with the learned potential PET-MAD, and partly relaxed in r²SCAN with the channel's inner planes held. The barriers use this stack's line-up, HSE06 edges for the channel, and dielectric-dependent PBE0 edges for the vibrating glass. The channel is two mirrored halves, whose backs are capped with hydrogen and face each other across a gap.", "check_against_measurements": {"summary": "Barriers for holes were compared with 18 photoemission values from three groups, mostly of simple oxides on GaN. A change of insulator within one group's values was 0.63 eV off, against 1.03 eV for predicting no change, but among the metal oxides alone it was hardly better than predicting no change. Barriers for electrons failed the same check (1.6 eV off, no better than no change), and oxynitrides, the interface's own dipole and the other properties are unchecked.", "properties": {"barrier for holes": {"bar": "missed, with an error in a change of 0.63 eV, where 0.5 was allowed and predicting no change gives 1.03", "least_change_taken_as_resolved": "0.65 eV"}}, "failed": {"barrier for electrons": "an error in a change of 1.63 eV, against a bar of 0.50 and 1.60 for predicting no change"}}, "known_limit": "Against 12 measured cases on GaN and SiC, ten of this method's conduction edges were within about 0.8 eV, as often high as low. MgO's was about 3 eV too low, and that of an oxide of Al and Ti 1.5 eV too high. So a change in the barrier for electrons between insulators was no better than predicting none.", "caveats": ["By our own rule, a cell is partly crystallised if its cations' strongest Bragg peak is over half a perfect crystal's. Glassy ones have 0.15 to 0.4 of it, and some lie between.", "The hybrid's gaps of these glasses can miss those of real films by about 2 eV either way. Silica's is 9.9 eV against a measured 8.9 (Afanas'ev and Stesmans, 2000), and MgO's barriers on GaN are 2.3 eV for holes and 0.1 for electrons, against a measured 1.2 and 2.8 (Supardan and colleagues, 2019)."], "quench_ps": 13.8, "partly_crystallised": false, "strongest_bragg_peak_of_the_cations": 0.199, "barriers_ev": {"electrons": 2.946, "holes": 0.74}, "r2scan_gap_at_one_k_point_ev": 2.121, "largest_force_left_ev_angstrom": 0.072, "structure_from_learned_potential": {"lattice_angstrom": [[9.567, 5.524, 0.0], [-9.567, 5.524, 0.0], [0.0, 0.0, 46.31]], "sites_fractional": [["Ga", 0.0029, 0.4987, 0.6046], ["Ga", 0.1639, 0.8304, 0.6024], ["Ga", 0.9955, 0.9953, 0.6079], ["Ga", 0.1716, 0.3296, 0.6093], ["Ga", 0.3328, 0.6674, 0.6028], ["Ga", 0.3327, 0.1625, 0.6027], ["Ga", 0.5008, 0.4977, 0.6039], ["Ga", 0.6619, 0.829, 0.6056], ["Ga", 0.5032, 0.9992, 0.6044], ["Ga", 0.6675, 0.3309, 0.6061], ["Ga", 0.8304, 0.6657, 0.6073], ["Ga", 0.8371, 0.167, 0.6084], ["N", 0.1663, 0.6647, 0.59], ["N", 0.3346, 0.9968, 0.5913], ["N", 0.1628, 0.1621, 0.5925], ["N", 0.3315, 0.4978, 0.5928], ["N", 0.4991, 0.8321, 0.5905], ["N", 0.5016, 0.33, 0.5907], ["N", 0.6649, 0.6653, 0.5914], ["N", 0.8305, 0.9974, 0.5934], ["N", 0.6709, 0.1662, 0.5923], ["N", 0.8347, 0.5, 0.5929], ["N", 0.9959, 0.8313, 0.592], ["N", 0.0065, 0.3319, 0.5932], ["Ga", 0.1663, 0.666, 0.5485], ["Ga", 0.334, 0.9997, 0.549], ["Ga", 0.165, 0.1662, 0.5501], ["Ga", 0.3322, 0.4986, 0.5499], ["Ga", 0.5005, 0.8335, 0.5489], ["Ga", 0.501, 0.3331, 0.5491], ["Ga", 0.6669, 0.6669, 0.5496], ["Ga", 0.8332, 0.0001, 0.5507], ["Ga", 0.6682, 0.1672, 0.5501], ["Ga", 0.8334, 0.5004, 0.5502], ["Ga", 0.9983, 0.8333, 0.5499], ["Ga", 0.0012, 0.3326, 0.5506], ["N", 0.0, 0.5, 0.536], ["N", 0.1667, 0.8333, 0.536], ["N", 0.0, 0.0, 0.536], ["N", 0.1667, 0.3333, 0.536], ["N", 0.3333, 0.6667, 0.536], ["N", 0.3333, 0.1667, 0.536], ["N", 0.5, 0.5, 0.536], ["N", 0.6667, 0.8333, 0.536], ["N", 0.5, 0.0, 0.536], ["N", 0.6667, 0.3333, 0.536], ["N", 0.8333, 0.6667, 0.536], ["N", 0.8333, 0.1667, 0.536], ["Ga", 0.0, 0.5, 0.4937], ["Ga", 0.1667, 0.8333, 0.4937], ["Ga", 0.0, 0.0, 0.4937], ["Ga", 0.1667, 0.3333, 0.4937], ["Ga", 0.3333, 0.6667, 0.4937], ["Ga", 0.3333, 0.1667, 0.4937], ["Ga", 0.5, 0.5, 0.4937], ["Ga", 0.6667, 0.8333, 0.4937], ["Ga", 0.5, 0.0, 0.4937], ["Ga", 0.6667, 0.3333, 0.4937], ["Ga", 0.8333, 0.6667, 0.4937], ["Ga", 0.8333, 0.1667, 0.4937], ["N", 0.1667, 0.6667, 0.4799], ["N", 0.3333, 1.0, 0.4799], ["N", 0.1667, 0.1667, 0.4799], ["N", 0.3333, 0.5, 0.4799], ["N", 0.5, 0.8333, 0.4799], ["N", 0.5, 0.3333, 0.4799], ["N", 0.6667, 0.6667, 0.4799], ["N", 0.8333, 1.0, 0.4799], ["N", 0.6667, 0.1667, 0.4799], ["N", 0.8333, 0.5, 0.4799], ["N", 0.0, 0.8333, 0.4799], ["N", 1.0, 0.3333, 0.4799], ["Ga", 0.1667, 0.6667, 0.4376], ["Ga", 0.3333, 1.0, 0.4376], ["Ga", 0.1667, 0.1667, 0.4376], ["Ga", 0.3333, 0.5, 0.4376], ["Ga", 0.5, 0.8333, 0.4376], ["Ga", 0.5, 0.3333, 0.4376], ["Ga", 0.6667, 0.6667, 0.4376], ["Ga", 0.8333, 1.0, 0.4376], ["Ga", 0.6667, 0.1667, 0.4376], ["Ga", 0.8333, 0.5, 0.4376], ["Ga", 0.0, 0.8333, 0.4376], ["Ga", 1.0, 0.3333, 0.4376], ["N", 0.0, 0.5, 0.4238], ["N", 0.1667, 0.8333, 0.4238], ["N", 0.0, 0.0, 0.4238], ["N", 0.1667, 0.3333, 0.4238], ["N", 0.3333, 0.6667, 0.4238], ["N", 0.3333, 0.1667, 0.4238], ["N", 0.5, 0.5, 0.4238], ["N", 0.6667, 0.8333, 0.4238], ["N", 0.5, 0.0, 0.4238], ["N", 0.6667, 0.3333, 0.4238], ["N", 0.8333, 0.6667, 0.4238], ["N", 0.8333, 0.1667, 0.4238], ["Ga", 0.0, 0.5, 0.3815], ["Ga", 0.1667, 0.8333, 0.3815], ["Ga", 0.0, 0.0, 0.3815], ["Ga", 0.1667, 0.3333, 0.3815], ["Ga", 0.3333, 0.6667, 0.3815], ["Ga", 0.3333, 0.1667, 0.3815], ["Ga", 0.5, 0.5, 0.3815], ["Ga", 0.6667, 0.8333, 0.3815], ["Ga", 0.5, 0.0, 0.3815], ["Ga", 0.6667, 0.3333, 0.3815], ["Ga", 0.8333, 0.6667, 0.3815], ["Ga", 0.8333, 0.1667, 0.3815], ["N", 0.1667, 0.6667, 0.3677], ["N", 0.3333, 1.0, 0.3677], ["N", 0.1667, 0.1667, 0.3677], ["N", 0.3333, 0.5, 0.3677], ["N", 0.5, 0.8333, 0.3677], ["N", 0.5, 0.3333, 0.3677], ["N", 0.6667, 0.6667, 0.3677], ["N", 0.8333, 1.0, 0.3677], ["N", 0.6667, 0.1667, 0.3677], ["N", 0.8333, 0.5, 0.3677], ["N", 0.0, 0.8333, 0.3677], ["N", 1.0, 0.3333, 0.3677], ["H", 0.3333, 1.0, 0.3457], ["H", 0.1667, 0.1667, 0.3457], ["H", 0.3333, 0.5, 0.3457], ["H", 0.5, 0.8333, 0.3457], ["H", 0.6667, 0.6667, 0.3457], ["H", 0.6667, 0.1667, 0.3457], ["H", 0.8333, 0.5, 0.3457], ["H", 0.0, 0.8333, 0.3457], ["H", 1.0, 0.3333, 0.3457], ["Ga", 0.0038, 0.503, 0.0001], ["Ga", 0.1683, 0.8347, 0.999], ["Ga", 0.9961, 0.9983, 0.9995], ["Ga", 0.1687, 0.3322, 0.003], ["Ga", 0.3349, 0.6732, 0.0006], ["Ga", 0.3336, 0.166, 0.0024], ["Ga", 0.5008, 0.4995, 0.0067], ["Ga", 0.6595, 0.8269, 0.9985], ["Ga", 0.5148, 0.0049, 0.9973], ["Ga", 0.6672, 0.3363, 0.9998], ["Ga", 0.8343, 0.6665, 0.9997], ["Ga", 0.8371, 0.1723, 0.999], ["N", 0.1673, 0.6699, 0.0141], ["N", 0.3409, 0.0002, 0.0118], ["N", 0.1634, 0.1626, 0.0149], ["N", 0.3348, 0.5027, 0.0145], ["N", 0.5032, 0.837, 0.0142], ["N", 0.4979, 0.332, 0.0155], ["N", 0.6688, 0.6655, 0.0146], ["N", 0.8283, 0.9985, 0.0121], ["N", 0.6719, 0.1736, 0.0137], ["N", 0.8363, 0.5017, 0.0136], ["N", 0.9998, 0.8335, 0.0136], ["N", 0.0036, 0.3362, 0.0139], ["Ga", 0.1665, 0.6673, 0.056], ["Ga", 0.3349, 0.9988, 0.0552], ["Ga", 0.1655, 0.1652, 0.0567], ["Ga", 0.3328, 0.5009, 0.0571], ["Ga", 0.5011, 0.8347, 0.0559], ["Ga", 0.5002, 0.3322, 0.0574], ["Ga", 0.6688, 0.6684, 0.0569], ["Ga", 0.8325, 0.9999, 0.0551], ["Ga", 0.6671, 0.1671, 0.0556], ["Ga", 0.8339, 0.5003, 0.0558], ["Ga", 0.0003, 0.8334, 0.0557], ["Ga", 0.9994, 0.3335, 0.0562], ["N", 0.0, 0.5, 0.0699], ["N", 0.1667, 0.8333, 0.0699], ["N", 0.0, 0.0, 0.0699], ["N", 0.1667, 0.3333, 0.0699], ["N", 0.3333, 0.6667, 0.0699], ["N", 0.3333, 0.1667, 0.0699], ["N", 0.5, 0.5, 0.0699], ["N", 0.6667, 0.8333, 0.0699], ["N", 0.5, 0.0, 0.0699], ["N", 0.6667, 0.3333, 0.0699], ["N", 0.8333, 0.6667, 0.0699], ["N", 0.8333, 0.1667, 0.0699], ["Ga", 0.0, 0.5, 0.1122], ["Ga", 0.1667, 0.8333, 0.1122], ["Ga", 0.0, 0.0, 0.1122], ["Ga", 0.1667, 0.3333, 0.1122], ["Ga", 0.3333, 0.6667, 0.1122], ["Ga", 0.3333, 0.1667, 0.1122], ["Ga", 0.5, 0.5, 0.1122], ["Ga", 0.6667, 0.8333, 0.1122], ["Ga", 0.5, 0.0, 0.1122], ["Ga", 0.6667, 0.3333, 0.1122], ["Ga", 0.8333, 0.6667, 0.1122], ["Ga", 0.8333, 0.1667, 0.1122], ["N", 0.1667, 0.6667, 0.126], ["N", 0.3333, 1.0, 0.126], ["N", 0.1667, 0.1667, 0.126], ["N", 0.3333, 0.5, 0.126], ["N", 0.5, 0.8333, 0.126], ["N", 0.5, 0.3333, 0.126], ["N", 0.6667, 0.6667, 0.126], ["N", 0.8333, 1.0, 0.126], ["N", 0.6667, 0.1667, 0.126], ["N", 0.8333, 0.5, 0.126], ["N", 0.0, 0.8333, 0.126], ["N", 1.0, 0.3333, 0.126], ["Ga", 0.1667, 0.6667, 0.1682], ["Ga", 0.3333, 1.0, 0.1682], ["Ga", 0.1667, 0.1667, 0.1682], ["Ga", 0.3333, 0.5, 0.1682], ["Ga", 0.5, 0.8333, 0.1682], ["Ga", 0.5, 0.3333, 0.1682], ["Ga", 0.6667, 0.6667, 0.1682], ["Ga", 0.8333, 1.0, 0.1682], ["Ga", 0.6667, 0.1667, 0.1682], ["Ga", 0.8333, 0.5, 0.1682], ["Ga", 0.0, 0.8333, 0.1682], ["Ga", 1.0, 0.3333, 0.1682], ["N", 0.0, 0.5, 0.1821], ["N", 0.1667, 0.8333, 0.1821], ["N", 0.0, 0.0, 0.1821], ["N", 0.1667, 0.3333, 0.1821], ["N", 0.3333, 0.6667, 0.1821], ["N", 0.3333, 0.1667, 0.1821], ["N", 0.5, 0.5, 0.1821], ["N", 0.6667, 0.8333, 0.1821], ["N", 0.5, 0.0, 0.1821], ["N", 0.6667, 0.3333, 0.1821], ["N", 0.8333, 0.6667, 0.1821], ["N", 0.8333, 0.1667, 0.1821], ["Ga", 0.0, 0.5, 0.2243], ["Ga", 0.1667, 0.8333, 0.2243], ["Ga", 0.0, 0.0, 0.2243], ["Ga", 0.1667, 0.3333, 0.2243], ["Ga", 0.3333, 0.6667, 0.2243], ["Ga", 0.3333, 0.1667, 0.2243], ["Ga", 0.5, 0.5, 0.2243], ["Ga", 0.6667, 0.8333, 0.2243], ["Ga", 0.5, 0.0, 0.2243], ["Ga", 0.6667, 0.3333, 0.2243], ["Ga", 0.8333, 0.6667, 0.2243], ["Ga", 0.8333, 0.1667, 0.2243], ["N", 0.1667, 0.6667, 0.2382], ["N", 0.3333, 1.0, 0.2382], ["N", 0.1667, 0.1667, 0.2382], ["N", 0.3333, 0.5, 0.2382], ["N", 0.5, 0.8333, 0.2382], ["N", 0.5, 0.3333, 0.2382], ["N", 0.6667, 0.6667, 0.2382], ["N", 0.8333, 1.0, 0.2382], ["N", 0.6667, 0.1667, 0.2382], ["N", 0.8333, 0.5, 0.2382], ["N", 0.0, 0.8333, 0.2382], ["N", 1.0, 0.3333, 0.2382], ["H", 0.3333, 1.0, 0.2602], ["H", 0.1667, 0.1667, 0.2602], ["H", 0.3333, 0.5, 0.2602], ["H", 0.5, 0.8333, 0.2602], ["H", 0.6667, 0.6667, 0.2602], ["H", 0.6667, 0.1667, 0.2602], ["H", 0.8333, 0.5, 0.2602], ["H", 0.0, 0.8333, 0.2602], ["H", 1.0, 0.3333, 0.2602], ["Sc", 0.8201, 0.817, 0.6777], ["O", 0.1514, 0.8059, 0.642], ["O", 0.0216, 0.5162, 0.9597], ["O", 0.6696, 0.2157, 0.6988], ["Si", 0.4942, 0.8363, 0.6582], ["O", 0.3885, 0.9807, 0.7919], ["O", 0.3904, 0.682, 0.8126], ["O", 0.5884, 0.0233, 0.9605], ["O", 0.185, 0.3328, 0.9624], ["O", 0.2385, 0.3499, 0.8622], ["Si", 0.4573, 0.0552, 0.7604], ["Sc", 0.1475, 0.9639, 0.6723], ["O", 0.7562, 0.3565, 0.8676], ["O", 0.7068, 0.2029, 0.9156], ["Sc", 0.9952, 0.6607, 0.9377], ["O", 0.6899, 0.8349, 0.8563], ["Sc", 0.1658, 0.822, 0.7733], ["O", 0.2122, 0.3111, 0.6497], ["Sc", 0.6661, 0.4913, 0.6701], ["O", 0.3121, 0.1777, 0.9628], ["O", 0.0416, 0.5244, 0.6442], ["O", 0.841, 0.24, 0.8295], ["O", 0.1143, 0.9723, 0.7818], ["Sc", 0.8841, 0.8491, 0.7752], ["O", 0.0096, 0.1097, 0.8689], ["Sc", 0.1521, 0.003, 0.9379], ["O", 0.7028, 0.3823, 0.814], ["O", 0.6612, 0.6319, 0.6985], ["O", 0.2162, 0.9907, 0.8941], ["O", 0.1112, 0.7124, 0.8981], ["Sc", 0.9968, 0.6542, 0.7204], ["O", 0.456, 0.3141, 0.6851], ["Sc", 0.2554, 0.6568, 0.8857], ["O", 0.1468, 0.6952, 0.805], ["Si", 0.7152, 0.2769, 0.8364], ["Sc", 0.1626, 0.1401, 0.8035], ["O", 0.257, 0.24, 0.761], ["O", 0.9442, 0.024, 0.7517], ["O", 0.4193, 0.4425, 0.7933], ["Sc", 0.211, 0.1689, 0.8745], ["O", 0.7185, 0.6882, 0.8023], ["O", 0.6929, 0.7682, 0.746], ["O", 0.9195, 0.4666, 0.7431], ["Sc", 0.6657, 0.5002, 0.9364], ["O", 0.9758, 0.8314, 0.9139], ["O", 0.9642, 0.3565, 0.8964], ["Sc", 0.4499, 0.6484, 0.9354], ["O", 0.188, 0.5465, 0.8469], ["O", 0.5228, 0.9703, 0.7432], ["O", 0.1634, 0.6834, 0.6898], ["Sc", 0.1434, 0.0617, 0.7389], ["O", 0.6367, 0.3622, 0.9628], ["Sc", 0.9895, 0.1481, 0.6776], ["O", 0.2371, 0.5255, 0.9162], ["O", 0.2066, 0.4451, 0.7591], ["Sc", 0.8062, 0.8499, 0.935], ["O", 0.8189, 0.4895, 0.6942], ["Si", 0.6206, 0.6106, 0.7328], ["Si", 0.3313, 0.4126, 0.7615], ["Sc", 0.3775, 0.0139, 0.8333], ["O", 0.7034, 0.9447, 0.7884], ["O", 0.9398, 0.9962, 0.8128], ["O", 0.0901, 0.2746, 0.8127], ["O", 0.7902, 0.6616, 0.6458], ["Si", 0.723, 0.1002, 0.9392], ["O", 0.8435, 0.1935, 0.7568], ["Sc", 0.334, 0.4795, 0.8302], ["O", 0.5085, 0.5812, 0.853], ["O", 0.9866, 0.9862, 0.9595], ["O", 0.9696, 0.7528, 0.7543], ["O", 0.6568, 0.6757, 0.9055], ["Sc", 0.5028, 0.1495, 0.6734], ["O", 0.4515, 0.5115, 0.7381], ["Sc", 0.0363, 0.301, 0.8535], ["O", 0.9859, 0.982, 0.648], ["Si", 0.8114, 0.3486, 0.8991], ["O", 0.4798, 0.8228, 0.6918], ["O", 0.3303, 0.9859, 0.6868], ["O", 0.6703, 0.3239, 0.6461], ["Si", 0.3012, 0.3041, 0.946], ["O", 0.8239, 0.4857, 0.9158], ["Sc", 0.0177, 0.3629, 0.741], ["O", 0.1417, 0.1148, 0.697], ["Sc", 0.608, 0.7801, 0.8125], ["O", 0.8633, 0.2079, 0.959], ["O", 0.4476, 0.4524, 0.9441], ["Sc", 0.3412, 0.8511, 0.7157], ["O", 0.2268, 0.2175, 0.9174], ["O", 0.335, 0.1616, 0.6431], ["O", 0.3487, 0.6877, 0.9623], ["Sc", 0.7386, 0.9823, 0.7385], ["O", 0.7597, 0.992, 0.9234], ["Si", 0.5821, 0.7035, 0.8772], ["O", 0.3126, 0.8151, 0.8504], ["O", 0.6371, 0.7621, 0.9609], ["Sc", 0.8734, 0.1342, 0.7957], ["Sc", 0.847, 0.3344, 0.674], ["O", 0.5609, 0.2218, 0.7606], ["O", 0.6145, 0.8082, 0.6447], ["Sc", 0.6336, 0.485, 0.7926], ["Si", 0.2561, 0.6906, 0.8258], ["O", 0.9882, 0.8178, 0.6947], ["O", 0.1873, 0.7214, 0.7412], ["O", 0.821, 0.9834, 0.6969], ["O", 0.1475, 0.8395, 0.9591], ["O", 0.8266, 0.6611, 0.9587], ["Si", 0.1652, 0.6763, 0.656], ["O", 0.3288, 0.708, 0.6438], ["O", 0.5694, 0.1335, 0.8407], ["O", 0.4839, 0.4565, 0.6427], ["O", 0.873, 0.1972, 0.647], ["O", 0.2765, 0.1268, 0.8362], ["Sc", 0.9007, 0.923, 0.8514], ["Sc", 0.7184, 0.3498, 0.7338], ["Si", 0.3595, 0.3116, 0.6579], ["O", 0.6775, 0.5135, 0.7491], ["O", 0.5135, 0.9851, 0.6447], ["O", 0.3061, 0.0021, 0.7429], ["Si", 0.081, 0.8367, 0.8874], ["Sc", 0.0654, 0.3906, 0.9362], ["O", 0.465, 0.7322, 0.8931], ["O", 0.9847, 0.3071, 0.6989], ["O", 0.0112, 0.8279, 0.857]]}, "structure_after_r2scan": {"lattice_angstrom": [[9.567, 5.524, 0.0], [-9.567, 5.524, 0.0], [0.0, 0.0, 46.31]], "sites_fractional": [["Ga", 0.0023, 0.4988, 0.6049], ["Ga", 0.1629, 0.8305, 0.6028], ["Ga", 0.9948, 0.9955, 0.6082], ["Ga", 0.1704, 0.3295, 0.6093], ["Ga", 0.3319, 0.6676, 0.6031], ["Ga", 0.332, 0.163, 0.6031], ["Ga", 0.4998, 0.4977, 0.6041], ["Ga", 0.6607, 0.8288, 0.6059], ["Ga", 0.5025, 0.9995, 0.6046], ["Ga", 0.6666, 0.331, 0.6065], ["Ga", 0.8293, 0.6658, 0.6076], ["Ga", 0.8364, 0.1674, 0.6085], ["N", 0.1658, 0.6653, 0.5901], ["N", 0.3338, 0.9971, 0.5915], ["N", 0.1624, 0.1624, 0.5926], ["N", 0.3307, 0.4983, 0.5929], ["N", 0.4981, 0.8322, 0.5906], ["N", 0.5007, 0.3302, 0.5908], ["N", 0.6638, 0.6653, 0.5916], ["N", 0.8297, 0.9974, 0.5935], ["N", 0.67, 0.1664, 0.5924], ["N", 0.834, 0.5001, 0.593], ["N", 0.9953, 0.8314, 0.5922], ["N", 0.0059, 0.3324, 0.5932], ["Ga", 0.1662, 0.6661, 0.5487], ["Ga", 0.3339, 0.9998, 0.5493], ["Ga", 0.1649, 0.1661, 0.5503], ["Ga", 0.332, 0.4987, 0.5501], ["Ga", 0.5004, 0.8335, 0.5491], ["Ga", 0.501, 0.3331, 0.5493], ["Ga", 0.6668, 0.667, 0.5498], ["Ga", 0.833, 0.0001, 0.5509], ["Ga", 0.6681, 0.1673, 0.5503], ["Ga", 0.8333, 0.5005, 0.5505], ["Ga", 0.9981, 0.8332, 0.5501], ["Ga", 0.0012, 0.3327, 0.5507], ["N", 0.0, 0.5, 0.536], ["N", 0.1667, 0.8333, 0.536], ["N", 0.0, 0.0, 0.536], ["N", 0.1667, 0.3333, 0.536], ["N", 0.3333, 0.6667, 0.536], ["N", 0.3333, 0.1667, 0.536], ["N", 0.5, 0.5, 0.536], ["N", 0.6667, 0.8333, 0.536], ["N", 0.5, 0.0, 0.536], ["N", 0.6667, 0.3333, 0.536], ["N", 0.8333, 0.6667, 0.536], ["N", 0.8333, 0.1667, 0.536], ["Ga", 0.0, 0.5, 0.4937], ["Ga", 0.1667, 0.8333, 0.4937], ["Ga", 0.0, 0.0, 0.4937], ["Ga", 0.1667, 0.3333, 0.4937], ["Ga", 0.3333, 0.6667, 0.4937], ["Ga", 0.3333, 0.1667, 0.4937], ["Ga", 0.5, 0.5, 0.4937], ["Ga", 0.6667, 0.8333, 0.4937], ["Ga", 0.5, 0.0, 0.4937], ["Ga", 0.6667, 0.3333, 0.4937], ["Ga", 0.8333, 0.6667, 0.4937], ["Ga", 0.8333, 0.1667, 0.4937], ["N", 0.1667, 0.6667, 0.4799], ["N", 0.3333, 1.0, 0.4799], ["N", 0.1667, 0.1667, 0.4799], ["N", 0.3333, 0.5, 0.4799], ["N", 0.5, 0.8333, 0.4799], ["N", 0.5, 0.3333, 0.4799], ["N", 0.6667, 0.6667, 0.4799], ["N", 0.8333, 1.0, 0.4799], ["N", 0.6667, 0.1667, 0.4799], ["N", 0.8333, 0.5, 0.4799], ["N", 0.0, 0.8333, 0.4799], ["N", 1.0, 0.3333, 0.4799], ["Ga", 0.1667, 0.6667, 0.4376], ["Ga", 0.3333, 1.0, 0.4376], ["Ga", 0.1667, 0.1667, 0.4376], ["Ga", 0.3333, 0.5, 0.4376], ["Ga", 0.5, 0.8333, 0.4376], ["Ga", 0.5, 0.3333, 0.4376], ["Ga", 0.6667, 0.6667, 0.4376], ["Ga", 0.8333, 1.0, 0.4376], ["Ga", 0.6667, 0.1667, 0.4376], ["Ga", 0.8333, 0.5, 0.4376], ["Ga", 0.0, 0.8333, 0.4376], ["Ga", 1.0, 0.3333, 0.4376], ["N", 0.0, 0.5, 0.4238], ["N", 0.1667, 0.8333, 0.4238], ["N", 0.0, 0.0, 0.4238], ["N", 0.1667, 0.3333, 0.4238], ["N", 0.3333, 0.6667, 0.4238], ["N", 0.3333, 0.1667, 0.4238], ["N", 0.5, 0.5, 0.4238], ["N", 0.6667, 0.8333, 0.4238], ["N", 0.5, 0.0, 0.4238], ["N", 0.6667, 0.3333, 0.4238], ["N", 0.8333, 0.6667, 0.4238], ["N", 0.8333, 0.1667, 0.4238], ["Ga", 0.0, 0.5, 0.3815], ["Ga", 0.1667, 0.8333, 0.3815], ["Ga", 0.0, 0.0, 0.3815], ["Ga", 0.1667, 0.3333, 0.3815], ["Ga", 0.3333, 0.6667, 0.3815], ["Ga", 0.3333, 0.1667, 0.3815], ["Ga", 0.5, 0.5, 0.3815], ["Ga", 0.6667, 0.8333, 0.3815], ["Ga", 0.5, 0.0, 0.3815], ["Ga", 0.6667, 0.3333, 0.3815], ["Ga", 0.8333, 0.6667, 0.3815], ["Ga", 0.8333, 0.1667, 0.3815], ["N", 0.1667, 0.6667, 0.3677], ["N", 0.3333, 1.0, 0.3677], ["N", 0.1667, 0.1667, 0.3677], ["N", 0.3333, 0.5, 0.3677], ["N", 0.5, 0.8333, 0.3677], ["N", 0.5, 0.3333, 0.3677], ["N", 0.6667, 0.6667, 0.3677], ["N", 0.8333, 1.0, 0.3677], ["N", 0.6667, 0.1667, 0.3677], ["N", 0.8333, 0.5, 0.3677], ["N", 0.0, 0.8333, 0.3677], ["N", 1.0, 0.3333, 0.3677], ["H", 0.3333, 1.0, 0.3457], ["H", 0.1667, 0.1667, 0.3457], ["H", 0.3333, 0.5, 0.3457], ["H", 0.5, 0.8333, 0.3457], ["H", 0.6667, 0.6667, 0.3457], ["H", 0.6667, 0.1667, 0.3457], ["H", 0.8333, 0.5, 0.3457], ["H", 0.0, 0.8333, 0.3457], ["H", 1.0, 0.3333, 0.3457], ["Ga", 0.0036, 0.5044, 0.0001], ["Ga", 0.1686, 0.836, 0.9991], ["Ga", 0.997, 0.0001, 0.9994], ["Ga", 0.1676, 0.3333, 0.0033], ["Ga", 0.3353, 0.6747, 0.0008], ["Ga", 0.3338, 0.1662, 0.0036], ["Ga", 0.4976, 0.498, 0.0009], ["Ga", 0.6607, 0.8277, 0.9989], ["Ga", 0.5151, 0.0053, 0.9972], ["Ga", 0.6659, 0.3375, 0.9995], ["Ga", 0.8338, 0.6675, 0.9998], ["Ga", 0.8365, 0.1734, 0.9991], ["N", 0.1672, 0.6711, 0.0143], ["N", 0.3413, 0.0004, 0.0121], ["N", 0.1631, 0.1638, 0.0152], ["N", 0.3351, 0.5037, 0.0141], ["N", 0.5046, 0.8388, 0.0145], ["N", 0.4979, 0.3348, 0.0152], ["N", 0.6653, 0.6626, 0.0138], ["N", 0.8294, 0.0002, 0.0123], ["N", 0.6716, 0.1746, 0.0136], ["N", 0.8362, 0.5025, 0.0135], ["N", 0.0, 0.8349, 0.0137], ["N", 0.0028, 0.3373, 0.014], ["Ga", 0.1665, 0.6674, 0.056], ["Ga", 0.3351, 0.9988, 0.0553], ["Ga", 0.1652, 0.1654, 0.0569], ["Ga", 0.3344, 0.5013, 0.0564], ["Ga", 0.5013, 0.835, 0.0559], ["Ga", 0.5006, 0.3343, 0.0567], ["Ga", 0.6668, 0.6663, 0.056], ["Ga", 0.8324, 0.9999, 0.0551], ["Ga", 0.6669, 0.1675, 0.0555], ["Ga", 0.8337, 0.5004, 0.0556], ["Ga", 1.0, 0.8334, 0.0557], ["Ga", 0.9994, 0.3338, 0.0562], ["N", 0.0, 0.5, 0.0699], ["N", 0.1667, 0.8333, 0.0699], ["N", 0.0, 0.0, 0.0699], ["N", 0.1667, 0.3333, 0.0699], ["N", 0.3333, 0.6667, 0.0699], ["N", 0.3333, 0.1667, 0.0699], ["N", 0.5, 0.5, 0.0699], ["N", 0.6667, 0.8333, 0.0699], ["N", 0.5, 0.0, 0.0699], ["N", 0.6667, 0.3333, 0.0699], ["N", 0.8333, 0.6667, 0.0699], ["N", 0.8333, 0.1667, 0.0699], ["Ga", 0.0, 0.5, 0.1122], ["Ga", 0.1667, 0.8333, 0.1122], ["Ga", 0.0, 0.0, 0.1122], ["Ga", 0.1667, 0.3333, 0.1122], ["Ga", 0.3333, 0.6667, 0.1122], ["Ga", 0.3333, 0.1667, 0.1122], ["Ga", 0.5, 0.5, 0.1122], ["Ga", 0.6667, 0.8333, 0.1122], ["Ga", 0.5, 0.0, 0.1122], ["Ga", 0.6667, 0.3333, 0.1122], ["Ga", 0.8333, 0.6667, 0.1122], ["Ga", 0.8333, 0.1667, 0.1122], ["N", 0.1667, 0.6667, 0.126], ["N", 0.3333, 1.0, 0.126], ["N", 0.1667, 0.1667, 0.126], ["N", 0.3333, 0.5, 0.126], ["N", 0.5, 0.8333, 0.126], ["N", 0.5, 0.3333, 0.126], ["N", 0.6667, 0.6667, 0.126], ["N", 0.8333, 1.0, 0.126], ["N", 0.6667, 0.1667, 0.126], ["N", 0.8333, 0.5, 0.126], ["N", 0.0, 0.8333, 0.126], ["N", 1.0, 0.3333, 0.126], ["Ga", 0.1667, 0.6667, 0.1682], ["Ga", 0.3333, 1.0, 0.1682], ["Ga", 0.1667, 0.1667, 0.1682], ["Ga", 0.3333, 0.5, 0.1682], ["Ga", 0.5, 0.8333, 0.1682], ["Ga", 0.5, 0.3333, 0.1682], ["Ga", 0.6667, 0.6667, 0.1682], ["Ga", 0.8333, 1.0, 0.1682], ["Ga", 0.6667, 0.1667, 0.1682], ["Ga", 0.8333, 0.5, 0.1682], ["Ga", 0.0, 0.8333, 0.1682], ["Ga", 1.0, 0.3333, 0.1682], ["N", 0.0, 0.5, 0.1821], ["N", 0.1667, 0.8333, 0.1821], ["N", 0.0, 0.0, 0.1821], ["N", 0.1667, 0.3333, 0.1821], ["N", 0.3333, 0.6667, 0.1821], ["N", 0.3333, 0.1667, 0.1821], ["N", 0.5, 0.5, 0.1821], ["N", 0.6667, 0.8333, 0.1821], ["N", 0.5, 0.0, 0.1821], ["N", 0.6667, 0.3333, 0.1821], ["N", 0.8333, 0.6667, 0.1821], ["N", 0.8333, 0.1667, 0.1821], ["Ga", 0.0, 0.5, 0.2243], ["Ga", 0.1667, 0.8333, 0.2243], ["Ga", 0.0, 0.0, 0.2243], ["Ga", 0.1667, 0.3333, 0.2243], ["Ga", 0.3333, 0.6667, 0.2243], ["Ga", 0.3333, 0.1667, 0.2243], ["Ga", 0.5, 0.5, 0.2243], ["Ga", 0.6667, 0.8333, 0.2243], ["Ga", 0.5, 0.0, 0.2243], ["Ga", 0.6667, 0.3333, 0.2243], ["Ga", 0.8333, 0.6667, 0.2243], ["Ga", 0.8333, 0.1667, 0.2243], ["N", 0.1667, 0.6667, 0.2382], ["N", 0.3333, 1.0, 0.2382], ["N", 0.1667, 0.1667, 0.2382], ["N", 0.3333, 0.5, 0.2382], ["N", 0.5, 0.8333, 0.2382], ["N", 0.5, 0.3333, 0.2382], ["N", 0.6667, 0.6667, 0.2382], ["N", 0.8333, 1.0, 0.2382], ["N", 0.6667, 0.1667, 0.2382], ["N", 0.8333, 0.5, 0.2382], ["N", 0.0, 0.8333, 0.2382], ["N", 1.0, 0.3333, 0.2382], ["H", 0.3333, 1.0, 0.2602], ["H", 0.1667, 0.1667, 0.2602], ["H", 0.3333, 0.5, 0.2602], ["H", 0.5, 0.8333, 0.2602], ["H", 0.6667, 0.6667, 0.2602], ["H", 0.6667, 0.1667, 0.2602], ["H", 0.8333, 0.5, 0.2602], ["H", 0.0, 0.8333, 0.2602], ["H", 1.0, 0.3333, 0.2602], ["Sc", 0.8182, 0.8179, 0.678], ["O", 0.1494, 0.8068, 0.6423], ["O", 0.0243, 0.5212, 0.96], ["O", 0.6667, 0.2157, 0.6992], ["Si", 0.4919, 0.8374, 0.6584], ["O", 0.3852, 0.9853, 0.7925], ["O", 0.3829, 0.683, 0.8122], ["O", 0.5875, 0.0277, 0.9602], ["O", 0.1803, 0.3291, 0.9627], ["O", 0.2421, 0.3646, 0.865], ["Si", 0.4539, 0.0565, 0.7608], ["Sc", 0.1454, 0.9643, 0.6729], ["O", 0.7586, 0.3621, 0.8677], ["O", 0.7079, 0.2092, 0.9159], ["Sc", 0.9997, 0.6665, 0.9376], ["O", 0.6955, 0.8381, 0.858], ["Sc", 0.1618, 0.8249, 0.774], ["O", 0.2095, 0.3097, 0.6496], ["Sc", 0.663, 0.4924, 0.6703], ["O", 0.3106, 0.1785, 0.9642], ["O", 0.0411, 0.526, 0.6443], ["O", 0.8466, 0.247, 0.8298], ["O", 0.1127, 0.9773, 0.7817], ["Sc", 0.8827, 0.8526, 0.776], ["O", 0.0179, 0.1182, 0.8706], ["Sc", 0.1576, 0.0084, 0.9382], ["O", 0.7073, 0.3884, 0.814], ["O", 0.6587, 0.6339, 0.6987], ["O", 0.2151, 0.9983, 0.8952], ["O", 0.1147, 0.7208, 0.8985], ["Sc", 0.9927, 0.6554, 0.7211], ["O", 0.4542, 0.3149, 0.6854], ["Sc", 0.259, 0.6631, 0.8861], ["O", 0.1427, 0.7037, 0.8068], ["Si", 0.7201, 0.2834, 0.8363], ["Sc", 0.1679, 0.1467, 0.8039], ["O", 0.259, 0.2448, 0.7613], ["O", 0.9408, 0.0247, 0.7517], ["O", 0.4215, 0.4515, 0.793], ["Sc", 0.2229, 0.1848, 0.8752], ["O", 0.7199, 0.6926, 0.8029], ["O", 0.6895, 0.7714, 0.7462], ["O", 0.9138, 0.4653, 0.7431], ["Sc", 0.6721, 0.508, 0.9365], ["O", 0.9755, 0.8346, 0.9142], ["O", 0.9663, 0.3626, 0.8971], ["Sc", 0.452, 0.659, 0.9363], ["O", 0.1858, 0.5537, 0.848], ["O", 0.5191, 0.9708, 0.7439], ["O", 0.161, 0.6843, 0.6902], ["Sc", 0.1423, 0.0656, 0.7394], ["O", 0.6393, 0.3663, 0.9625], ["Sc", 0.9886, 0.1501, 0.6777], ["O", 0.2411, 0.5329, 0.9177], ["O", 0.201, 0.4431, 0.7598], ["Sc", 0.8098, 0.8574, 0.9351], ["O", 0.8148, 0.4898, 0.6943], ["Si", 0.6168, 0.6141, 0.7329], ["Si", 0.3303, 0.4171, 0.7617], ["Sc", 0.3814, 0.0211, 0.8339], ["O", 0.7033, 0.9434, 0.7911], ["O", 0.9487, 0.0111, 0.8136], ["O", 0.1136, 0.2937, 0.8153], ["O", 0.7878, 0.6624, 0.6459], ["Si", 0.7233, 0.1053, 0.9392], ["O", 0.8402, 0.1909, 0.757], ["Sc", 0.3207, 0.4779, 0.8293], ["O", 0.5058, 0.5915, 0.8519], ["O", 0.9891, 0.9912, 0.9594], ["O", 0.9638, 0.7519, 0.7553], ["O", 0.648, 0.6673, 0.9063], ["Sc", 0.5005, 0.1488, 0.6736], ["O", 0.4469, 0.5175, 0.7377], ["Sc", 0.039, 0.3056, 0.8551], ["O", 0.9846, 0.9824, 0.6481], ["Si", 0.8133, 0.3542, 0.8992], ["O", 0.4787, 0.826, 0.692], ["O", 0.3281, 0.986, 0.6871], ["O", 0.668, 0.3241, 0.6463], ["Si", 0.3082, 0.3115, 0.9487], ["O", 0.8268, 0.4919, 0.9159], ["Sc", 0.0127, 0.3622, 0.7412], ["O", 0.1403, 0.1167, 0.6971], ["Sc", 0.6014, 0.7739, 0.8143], ["O", 0.8627, 0.2114, 0.9594], ["O", 0.4522, 0.4643, 0.9548], ["Sc", 0.3385, 0.8513, 0.7165], ["O", 0.2635, 0.2461, 0.9174], ["O", 0.3337, 0.1619, 0.6434], ["O", 0.3523, 0.7018, 0.9628], ["Sc", 0.7385, 0.9841, 0.7379], ["O", 0.762, 0.9983, 0.9234], ["Si", 0.5812, 0.7045, 0.8776], ["O", 0.3167, 0.8217, 0.8512], ["O", 0.6412, 0.7703, 0.9609], ["Sc", 0.8671, 0.132, 0.796], ["Sc", 0.8435, 0.3344, 0.6746], ["O", 0.5572, 0.2229, 0.7609], ["O", 0.6117, 0.8089, 0.6448], ["Sc", 0.6351, 0.4909, 0.7931], ["Si", 0.2541, 0.6968, 0.8266], ["O", 0.9859, 0.819, 0.6952], ["O", 0.182, 0.7231, 0.7418], ["O", 0.8195, 0.9848, 0.6968], ["O", 0.1499, 0.8453, 0.9594], ["O", 0.8304, 0.666, 0.9589], ["Si", 0.1636, 0.6775, 0.6565], ["O", 0.3269, 0.7092, 0.6441], ["O", 0.5746, 0.1395, 0.8405], ["O", 0.4811, 0.4558, 0.6428], ["O", 0.8718, 0.1988, 0.647], ["O", 0.2827, 0.1376, 0.8369], ["Sc", 0.9056, 0.9338, 0.8519], ["Sc", 0.7126, 0.3513, 0.7339], ["Si", 0.3571, 0.3115, 0.6582], ["O", 0.6717, 0.5157, 0.7492], ["O", 0.5109, 0.9858, 0.6448], ["O", 0.3031, 0.0029, 0.7431], ["Si", 0.082, 0.8437, 0.8876], ["Sc", 0.0676, 0.3948, 0.9364], ["O", 0.4682, 0.738, 0.894], ["O", 0.9809, 0.3066, 0.6993], ["O", 0.0143, 0.8368, 0.8571]]}, "definitions": "The barrier for holes is the channel's valence edge less the insulator's, and that for electrons is the insulator's conduction edge less the channel's. By our own rule, the glass's valence edge passes over one filled level for every 20 anions, which in oxides usually puts it 0.2 to 0.7 eV under the highest, and with nitrogen can put it further. Its conduction edge passes over up to as many empty levels that are spread over fewer than ten atoms.", "run_times": ["r²SCAN and HSE06 on the channel's crystal (4 atoms): 11 s on 16 vCPUs (Intel Xeon).", "melt, quench and vibrations of the glass with PET-MAD, 6 runs (106 atoms): 912 to 1,011 s each on 4 vCPUs (Intel Xeon).", "r²SCAN relaxation of the glass in the DFT code, 6 runs (106 atoms): 208 to 504 s each on 16 vCPUs (AMD EPYC, Intel Xeon).", "levels of the glass in the DFT code, once with HSE06 and twice with dielectric-dependent PBE0, 6 runs (106 atoms): 251 to 939 s each on 16 vCPUs (AMD EPYC, Intel Xeon).", "melt and quench of the insulator on the channel with PET-MAD, 10 runs (291 atoms): 1,056 to 1,921 s each on 16 vCPUs (AMD EPYC, Intel Xeon).", "r²SCAN relaxation of the stack in the DFT code, 10 runs (381 atoms): 415 to 1,038 s each on 16 vCPUs (AMD EPYC, Intel Xeon)."]}